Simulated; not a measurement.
{"formula": "VAs2O7", "space_group": "P2_1", "property": "band gap", "method": {"name": "HSE06, without phonons or spin–orbit coupling", "program": "dft", "known_error": "In our tests on seven magnetic oxides of Ti or V, HSE06's gap was 0.9 to 2.2 eV wider than the measured one."}, "notes": ["Whether the gap is direct is judged in the zone of the magnetic cell, which is twice as large as the crystal's primitive cell and folds its bands.", "Excitations within a partly filled d shell can absorb light far below this gap.", "The remaining notes are on the crystal's structure and ground state.", "r²SCAN+U can choose the wrong magnetic order, or give one to a crystal that really has none.", "A U can give moments to a compound with one d electron that really has none, as it does the metal SrVO₃, and VO₂, whose ions really pair."], "values": {"band_gap_eV": 3.08, "gap_type": "indirect, but nearly direct", "least_direct_gap_eV": 3.09, "sizes_of_the_largest_moments_within_atomic_spheres_μB": {"V": 0.8}}, "structure": {"cell": {"a": 4.957, "b": 7.979, "c": 7.265, "beta": 106.88}, "sites": [["V", "2a", 0.2124, 0, 0.2274], ["As", "2a", 0.2184, 0.2722, 0.5931], ["As", "2a", 0.4031, 0.6749, 0.009], ["O", "2a", 0.1099, 0.1698, 0.386], ["O", "2a", 0.0715, 0.8218, 0.3415], ["O", "2a", 0.156, 0.5277, 0.9537], ["O", "2a", 0.2818, 0.8677, 0.0233], ["O", "2a", 0.397, 0.1206, 0.7576], ["O", "2a", 0.3817, 0.1791, 0.1317], ["O", "2a", 0.4179, 0.4414, 0.594]], "relaxed_in": "r²SCAN+U (U = 1 eV on V)", "starting_structure": "a calculated one from the Open Quantum Materials Database"}, "ground_state": {"method": "r²SCAN+U", "program": "dft", "energy_above_hull_meV_per_atom": 7, "band_gap_eV": 1.44, "magnetic_order": "antiferromagnetic"}, "run_times": {"this_property": ["HSE06 single point with band energies (40 atoms, 18 k-points, bands at 6 k-points, spin-polarised): 2.1 min on 32 vCPUs (AMD EPYC)."]}}